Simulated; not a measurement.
{"formula": "RbSnBr2F", "space_group": "P2_1/m", "property": "relaxed structure and formation energy", "method": {"name": "r²SCAN+rVV10", "program": "dft"}, "notes": ["A learned potential took the relaxation's first steps, and DFT finished it. No distortion of lower symmetry was looked for, except any that an order of spins or orbitals brings, so the crystal may be unstable against one.", "The values with spin–orbit coupling rest on a further run, with no atom moved. All the others leave it out.", "The hull is built from a list of measured and predicted phases of these elements, in the same method. Most of those were relaxed by a learned potential and then loosely by DFT, which in a few left the potential's cell as it was.", "A label such as Br1 counts that element's sites, in the structure's order.", "The formation energy is relative to bcc Rb, grey Sn, solid Br₂ and F₂ molecules.", "Our list of phases has no other structure of this formula, so none was compared.", "The gap of a halide in r²SCAN+rVV10 is typically 25 to 35% too narrow, by our tests."], "structure": {"cell": {"a": 8.213, "b": 4.338, "c": 8.295, "beta": 107.65}, "sites": [["Rb", "2e", 0.1572, 0.25, 0.3663], ["Sn", "2e", 0.6386, 0.25, 0.1679], ["Br", "2e", 0.1424, 0.25, 0.8967], ["Br", "2e", 0.532, 0.25, 0.696], ["F", "2e", 0.8159, 0.25, 0.4033]], "relaxed_in": "r²SCAN+rVV10", "before_relaxation": {"source": "a guess, made by putting other elements into another crystal's structure, and relaxing or resizing it with learned potentials", "space_group": "P2_1/m", "cell": {"a": 8.335, "b": 4.38, "c": 8.491, "beta": 108.08}, "sites": [["Rb", "2e", 0.16, 0.25, 0.3707], ["Sn", "2e", 0.641, 0.25, 0.17], ["Br", "2e", 0.1434, 0.25, 0.8904], ["Br", "2e", 0.5312, 0.25, 0.7007], ["F", "2e", 0.8153, 0.25, 0.4033]]}}, "values": {"formation_energy_eV_per_atom": -1.816, "energy_above_hull_meV_per_atom": 0, "cohesive_energy_eV_per_atom": 3.45, "band_gap_eV": 3.12, "gap_is_direct": true, "least_direct_gap_eV": 3.12, "density_g_per_cm3": 4.52, "volume_Å3_per_atom": 28.17, "magnetic_order": "none", "formation_energy_with_spin_orbit_eV_per_atom": -1.809, "band_gap_with_spin_orbit_eV": 3.06, "least_direct_gap_with_spin_orbit_eV": 3.06, "dimensions_of_bonding": 3, "is_polar": false, "nearest_neighbours_Å": {"Sn–F": 2.05, "Rb–F": 2.86, "Sn–Br": 2.97}, "neighbours": {"Rb": "3 F (2 at 2.86 and 1 at 2.91 Å) and 6 Br at 3.44 to 3.86 Å [1 more Br at 4.44 Å]", "Sn": "1 F at 2.05 Å and 4 Br (2 at 2.97 and 2 at 2.98 Å)", "Br1": "2 Sn at 2.97 Å (94° apart) and 3 Rb (2 at 3.50 and 1 at 3.86 Å)", "Br2": "2 Sn at 2.98 Å (93° apart) and 3 Rb (1 at 3.44 and 2 at 3.51 Å)", "F": "1 Sn at 2.05 Å and 3 Rb (2 at 2.86 and 1 at 2.91 Å)"}, "shortest_distances_of_other_pairs_Å": {"Sn–Sn": 3.72}, "lowest_mixture_of_other_formulas": [{"formula": "Rb3Sn2Br7", "space_group": "P2_1/c", "share_of_atoms": 0.64, "formation_energy_eV_per_atom": -1.453, "structure_is_by_analogy": true}, {"formula": "Rb2SnF6", "space_group": "P-3m1", "share_of_atoms": 0.18, "formation_energy_eV_per_atom": -3.051, "structure_is_from": "the Materials Project"}, {"formula": "Sn2BrF3", "space_group": "P2_13", "share_of_atoms": 0.16, "formation_energy_eV_per_atom": -2.063, "structure_is_by_analogy": true}, {"formula": "Sn", "share_of_atoms": 0.02}], "energy_above_that_mixture_meV_per_atom": -7}, "notes_on_the_results": {"notes": ["Through its 4 Br and 1 F, Sn shares edges with 2 Sn. That count leaves out Rb.", "The relaxed crystal is itself among the listed phases, one built by analogy with a form of KSnBr₂F.", "No moments survive from a start with parallel spins.", "The band gap is direct, at the zone-boundary point k = (0.5, 0, −0.5). Here k is in the reciprocal axes of the conventional cell."], "on_the_method": {"known_error": "On compounds with a large volume per atom in our tests, it missed measured formation enthalpies by 0.06 eV per atom and volumes by 1.7% on average. Its competing phases and elements may have used any of our builds. Put on one zero, their energies agreed within 0.13 meV per atom in nine of ten, but about one magnetic run in fifty ended in another state."}}, "run_times": {"relaxation_and_ground_state": ["The learned potential PET-MAD, first guess at the structure, which DFT may not use (10 atoms): 11 s on 4 vCPUs (AMD EPYC).", "r²SCAN+rVV10 single point, 2 runs (10 atoms): 9 s (24 k-points) and 13 s (32 k-points, spin-polarised) on 4 vCPUs (Intel Xeon).", "r²SCAN+rVV10 relaxation, 2 runs (10 atoms): 6 s (140 k-points, 2 steps) and 18 s (32 k-points, 8 steps) on 16 vCPUs.", "r²SCAN+rVV10 single point with band energies (10 atoms, 36 k-points, bands at 96 k-points): 6 s on 16 vCPUs (AMD EPYC).", "r²SCAN+rVV10 single point with band energies, 2 runs (10 atoms, 36 k-points): 14 s (bands at 28 k-points) and 15 s (bands at 11 k-points) on 4 vCPUs (Intel Xeon).", "r²SCAN+rVV10+SOC single point with band energies (10 atoms, 24 k-points, bands at 12 k-points): 10 s on 16 vCPUs (Intel Xeon).", "Together these used 15 vCPU-minutes."]}}